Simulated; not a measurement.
{"formula": "PtSb2", "space_group": "Pa-3", "property": "Seebeck coefficient against doping and temperature", "of": {"carriers": "holes"}, "method": {"name": "Boltzmann equation at a constant relaxation time, on HSE06's bands with spin–orbit coupling, as our own script fitted them to its levels and r²SCAN's", "program": "The DFT code and BoltzTraP2 26.3.1", "known_error": "In our tests on five undoped semimetals at 300 K, it had the wrong sign in two, and missed the measured coefficients by 8 to 79 μV/K, while it gave another, Fe₂VAl, a false gap of about 1 eV. In later tests with the DFT code on ScAs and WSi₂, whose bands overlap by over 1 eV, it had the right signs, and missed their small coefficients by up to 7 μV/K. In our tests on 16 doped crystals with gaps under 1 eV in r²SCAN, it missed 66 measured coefficients by 20 μV/K in the median, and nine in ten by under 70."}, "notes": ["BoltzTraP2 interpolated the bands from 332 k-points that symmetry leaves distinct, and misses further points near the edges by about 1 meV.", "In an intermetallic compound of a transition metal, HSE06 can make the gap far too wide.", "The undoped values hang on the gap, and the coefficient above all on the assumption that electrons and holes have the same relaxation time.", "Each mass is that of one parabolic band with as many holes and the same conductivity or Seebeck coefficient. Those are of the holes alone, and count the undoped crystal's own among them.", "While one sign of carrier conducts, the coefficient depends on how the relaxation time changes with energy, and not on its length. The second set of values has scattering in proportion to the density of states, which in doped crystals missed measurements by more, nearly always falling short, and sometimes had the wrong sign.", "The highest power factor is sought among the dopings of 10¹⁷ to 10²¹ per cm³ that give the coefficient the carriers' own sign, and leave the Fermi level within 0.5 eV of the gap.", "Doping only moves the Fermi level in the static crystal's bands, which is crude at 10²¹ per cm³. Phonon drag and polarons are left out, and whether the crystal can be so doped or so heated isn't calculated."], "caution": "Some of these results are doubtful; see the notes after them.", "values": {"net_doping_per_cm3": [1e+18, 1e+19, 1e+20, 1e+21], "seebeck_coefficient_microvolt_per_K": {"300 K": [220, 280, 149, 45], "600 K": [119, 168, 223, 82], "900 K": [82, 98, 188, 107]}, "seebeck_coefficient_with_scattering_by_density_of_states_microvolt_per_K": {"300 K": [147, 188, 59, 25], "600 K": [28, 62, 121, 54], "900 K": [8, 18, 88, 74]}, "conductivity_over_relaxation_time_1e18_per_ohm_m_s": {"300 K": [0.43, 1.4, 13, 100], "600 K": [3.6, 4.0, 12, 92], "900 K": [10, 10, 15, 85]}, "undoped_seebeck_coefficient_microvolt_per_K": {"300 K": 153, "600 K": 113, "900 K": 80}, "undoped_seebeck_coefficient_with_scattering_by_density_of_states_microvolt_per_K": {"300 K": 95, "600 K": 24, "900 K": 7}, "undoped_conductivity_over_relaxation_time_1e18_per_ohm_m_s": {"300 K": 0.39, "600 K": 3.6, "900 K": 10}, "undoped_carriers_of_each_sign_per_cm3": {"300 K": 1.9e+18, "600 K": 1.9e+19, "900 K": 5.9e+19}, "fermi_level_below_the_valence_band_top_eV": {"300 K": [-0.05, -0.01, 0.08, 0.24], "600 K": [-0.06, -0.05, 0.03, 0.23], "900 K": [-0.08, -0.07, -0.01, 0.22]}, "conductivity_mass_in_electron_masses": {"300 K": [0.21, 0.21, 0.22, 0.28], "600 K": [0.24, 0.24, 0.24, 0.31], "900 K": [0.27, 0.27, 0.28, 0.33]}, "seebeck_mass_in_electron_masses": {"300 K": [0.95, 0.98, 1.3, 1.5], "600 K": [1.3, 1.4, 1.4, 1.4], "900 K": [1.4, 1.4, 1.4, 1.3]}, "highest_power_factor_over_relaxation_time_1e10_W_per_m_K2_s": {"300 K": 34, "600 K": 83, "900 K": 110}, "doping_at_that_power_factor_per_cm3": {"300 K": 3e+20, "600 K": 4e+20, "900 K": 5e+20}, "seebeck_coefficient_at_that_power_factor_microvolt_per_K": {"300 K": 100, "600 K": 145, "900 K": 152}, "gap_of_these_bands_eV": 0.11}, "structure": {"cell": {"a": 6.504}, "sites": [["Pt", "4a", 0, 0, 0], ["Sb", "8c", 0.3755, 0.3755, 0.3755]], "relaxed_in": "r²SCAN", "starting_structure": "a measured one from the Crystallography Open Database"}, "ground_state": {"method": "r²SCAN", "program": "dft", "energy_above_hull_meV_per_atom": 0, "magnetic_order": "none"}, "notes_on_the_results": {"notes": ["The bands are r²SCAN's, corrected by a fit to HSE06's own levels at 34 k-points. Near the edges the fit misses a point that is left out of it by about 3 meV, on average.", "The bands have a gap of 0.11 eV, against a gap of 0.01 eV in r²SCAN with spin–orbit coupling. A narrow gap or an overlap can change much with the method, and these results with it.", "Within 0.3 eV of their top, the valence bands have maxima at a point near k = (0.23, 0, 0) (6 valleys) and at a point near k = (0.33, 0, 0.32) (12 valleys, 0.08 eV lower). Here k is in the reciprocal axes of the conventional cell. Valleys with a barrier of under 15 meV between them count as one.", "If the real crystal has a gap, even HSE06 may leave it too narrow or closed, since the structure was relaxed without one, which can move the bonds that set it.", "The undoped crystal's own electrons and holes change the coefficient by 10 μV/K or more up to 10¹⁹ per cm³ at 300 K, up to 10²⁰ at 600 K and up to 10²⁰ at 900 K, and the second set's often at heavier doping and lower temperature too. Those values hang on the gap, and on giving electrons and holes the same relaxation time.", "The remaining notes are on the crystal's structure and ground state.", "The ground state's bands, in r²SCAN, touch or overlap only slightly, and that functional can close a real gap."]}, "run_times": {"this_property": ["r²SCAN+SOC single point with band energies, 8 runs (12 atoms, 250 k-points): from 14 s (bands at 4 k-points) to 45 s (bands at 83 k-points) on 16 vCPUs (AMD EPYC), summing to 4.3 min.", "Gaussian-process model of a hybrid's correction to the bands, 3 runs: 1 to 2 s each on 4 vCPUs (AMD EPYC), summing to 5 s.", "HSE06+SOC single point with band energies, 5 runs (12 atoms, 3×3×3 k-mesh, bands at 6 k-points, light settings): 74 to 87 s each on 32 vCPUs (AMD EPYC), summing to 6.6 min.", "BoltzTraP2, band interpolation and Boltzmann transport (12 atoms, 9 bands, 332 irreducible k-points): 6 s on 4 vCPUs (AMD EPYC).", "BoltzTraP2, band interpolation and search for valleys (12 atoms, 9 bands, 332 irreducible k-points): 7 s on 4 vCPUs (AMD EPYC).", "Together these used 4.7 vCPU-hours."]}}